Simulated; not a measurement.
{"formula": "Mn2ScO5", "space_group": "Pbam", "property": "effective masses", "method": {"name": "r²SCAN+U without spin–orbit coupling or phonons, as the bare bands' conductivity masses, averaged over each edge's carriers at 300 K", "program": "The DFT code and BoltzTraP2 26.3.1"}, "notes": ["A carrier's mass is the harmonic mean over directions.", "The distance to the next band is the least at one k-point, among the states within 0.1 eV of the edge.", "The moments are held in their order, which a real crystal may have lost at 300 K. Another order, even of nearly the same energy, can halve or double a heavy mass.", "Values are capped at 50 mₑ. A heavier mass is only rough, and the interpolation's noise can make it far too light.", "These masses can depend strongly on the U, and with the same U two codes differed by a quarter in one of our tests. Real carriers in such a crystal may hop as small polarons, which are left out.", "Coordinates of k are in the reciprocal axes of the conventional cell.", "The remaining notes are on the crystal's structure and ground state.", "In our tests on oxides, the gap in r²SCAN with a U missed measured ones by 0.5 eV on average, and was about as often too wide as too narrow.", "r²SCAN+U can choose the wrong magnetic order, or give one to a crystal that really has none."], "caution": "Some of these results are doubtful; see the notes after them.", "structure": {"cell": {"a": 7.17, "b": 8.123, "c": 5.606}, "sites": [["Mn", "4e", 0, 0, 0.2471], ["Mn", "4g", 0.0916, 0.3443, 0], ["Sc", "4h", 0.1459, 0.6604, 0.5], ["O", "4f", 0, 0.5, 0.2385], ["O", "4g", 0.1381, 0.9094, 0], ["O", "4h", 0.1585, 0.9273, 0.5], ["O", "8i", 0.1332, 0.1987, 0.2601]], "relaxed_in": "r²SCAN+U (U = 1.7 eV on Mn)", "starting_structure": "a calculated one from the Materials Project"}, "values": {"electron_mass_mₑ": 3.0, "electron_masses_by_direction_mₑ": {"along c": 1.3, "along b": 4.3, "along a": "over 50"}, "electron_density_of_states_mass_mₑ": 5.2, "effective_density_of_conduction_states_at_300_K_per_cm3": 2.9e+20, "conduction_bottom_at": "zone-boundary point k = (0, 0, 0.5)", "distance_to_the_next_conduction_band_of_its_spin_eV": 0.12, "hole_mass_mₑ": 2.7, "hole_masses_by_direction_mₑ": {"along a": 1.5, "along b": 2.7, "along c": 17}, "hole_density_of_states_mass_mₑ": 4.4, "effective_density_of_valence_states_at_300_K_per_cm3": 2.3e+20, "valence_top_at": "Γ", "distance_to_the_next_valence_band_of_its_spin_eV": 0.32}, "ground_state": {"method": "r²SCAN+U", "program": "dft", "energy_above_hull_meV_per_atom": 8, "magnetic_order": "antiferromagnetic"}, "notes_on_the_results": {"notes": ["Electrons, whose edge lies at the zone-boundary point k = (0, 0, 0.5): 1.34 mₑ along c, 4.34 along b and 200 along a, with a harmonic mean of 3.05. Their density-of-states mass, with all bands and valleys, is 5.16 mₑ. At the edge's own wavevector, the next band of its spin lies 0.48 eV higher. Among the states within 0.1 eV of the edge, that vertical distance falls to about 0.12 eV.", "The gap of these bands, 1.61 eV, is well under HSE06's, 3.05, but HSE06 can overstate the gaps of such compounds, so either may be the nearer.", "The remaining notes are on the crystal's structure and ground state.", "Learned potentials relaxed some other structures of this formula and put them higher, and DFT didn't calculate them, so one may still be lower."], "on_the_method": {"known_error": "We have no test on magnets or on bands as narrow as its electrons', whose masses depend strongly on the functional and the U, and whose real carriers often hop as small polarons."}}, "run_times": {"this_property": ["r²SCAN+U single point with band energies, 6 runs (32 atoms, 120 k-points, spin-polarised): from 22 s (bands at 1 k-point) to 2.4 min (bands at 320 k-points) on 16 vCPUs (AMD EPYC), summing to 8.8 min.", "BoltzTraP2, band interpolation and Boltzmann transport (32 atoms, 10 bands, 564 irreducible k-points): 7 s on 4 vCPUs (Intel Xeon).", "Together these used 2.4 vCPU-hours."]}}